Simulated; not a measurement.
{"formula": "AgNbTeO6", "space_group": "P-31c", "property": "elastic stiffness", "method": {"name": "r²SCAN, from the stresses under strains of about 1% with the atoms relaxed, at 0 K", "program": "dft", "known_error": "In our tests of r²SCAN on semiconductors and insulators without moments, the bulk modulus was typically 6% from the measured one (167 crystals), and the shear modulus 4%, mostly too high (57)."}, "notes": ["The constants are the independent ones, in Voigt's notation, with x along a and y in the plane of a and b.", "The first three moduli are a polycrystal's, as Hill's means of Reuss's and Voigt's bounds, and they give the sound speeds and the Debye temperature. The hydrostatic bulk modulus is a single crystal's, in the limit of zero pressure. The minimum conductivity is Cahill's estimate of what vibrations alone would carry in the same solid fully disordered, at high temperature, and isn't the crystal's.", "An elastically stable crystal can still have unstable vibrations.", "The values leave out spin–orbit coupling.", "The remaining notes are on the crystal's structure and ground state.", "r²SCAN puts Cu's and Ag's filled d levels too high, so such a compound's gap is typically 0.8 to 1.5 eV too narrow, and can close."], "caution": "Some of these results are doubtful; see the notes after them.", "structure": {"cell": {"a": 5.298, "c": 10.131}, "sites": [["Ag", "2b", 0, 0, 0], ["Nb", "2c", "1/3", "2/3", 0.25], ["Te", "2d", "2/3", "1/3", 0.25], ["O", "12i", 0.0096, 0.3876, 0.6441]], "relaxed_in": "r²SCAN", "starting_structure": "a calculated one from the Alexandria database"}, "values": {"bulk_modulus_GPa": 79.5, "shear_modulus_GPa": 22.1, "young_modulus_GPa": 60.7, "poisson_ratio": 0.37, "elastically_stable": true, "elastic_constants_GPa": {"C11": 209, "C12": 146, "C13": 35.7, "C33": 61.5, "C44": 9.7, "C15": 1.3}, "density_g_per_cm3": 5.72, "hydrostatic_bulk_modulus_GPa": 57.5, "bulk_modulus_bounds_GPa": [57.5, 101], "shear_modulus_bounds_GPa": [16.5, 27.7], "universal_anisotropy_index": 4.1, "bulk_over_shear_modulus": 3.59, "young_moduli_along_x_y_z_GPa": [105, 105, 54.3], "linear_compressibilities_along_x_y_z_per_TPa": [1.34, 1.34, 14.7], "longitudinal_sound_speed_km_per_s": 4.36, "transverse_sound_speed_km_per_s": 1.97, "mean_sound_speed_km_per_s": 2.22, "debye_temperature_K": 276, "minimum_lattice_thermal_conductivity_W_per_m_K": 0.81}, "ground_state": {"method": "r²SCAN", "program": "dft", "energy_above_hull_meV_per_atom": 37, "magnetic_order": "none"}, "notes_on_the_results": {"notes": ["The crystal is so anisotropic that its polycrystal's moduli are only a rough guide."]}, "run_times": {"this_property": ["r²SCAN relaxation in a fixed cell for the elastic constants, 5 runs (18 atoms, 256 k-points): from 8 s (1 step) to 40 s (6 steps) on 16 vCPUs (AMD EPYC), summing to 2.7 min."]}}